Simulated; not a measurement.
{"formula": "Ba2Ta2S7", "space_group": "C2/m", "property": "relaxed structure and formation energy", "method": {"name": "r²SCAN+rVV10", "program": "dft"}, "notes": ["A learned potential took the relaxation's first steps, and DFT finished it. No distortion of lower symmetry was looked for, except any that an order of spins or orbitals brings, so the crystal may be unstable against one.", "The values with spin–orbit coupling rest on a further run, with no atom moved. All the others leave it out.", "The hull is built from a list of measured and predicted phases of these elements, in the same method. Most of those were relaxed by a learned potential and then loosely by DFT, which in a few left the potential's cell as it was.", "In our tests the cohesive energies of 22 transition metals missed by 0.4 eV per atom on average, and a compound carries its elements' errors in proportion.", "A label such as S1 counts that element's sites, in the structure's order.", "The formation energy is relative to bcc Ba, bcc Ta and orthorhombic S₈.", "Our list of phases has no other structure of this formula, so none was compared.", "The gap in r²SCAN+rVV10 is typically 20 to 30% too narrow, by our tests."], "values": {"formation_energy_eV_per_atom": -1.499, "energy_above_hull_meV_per_atom": 178, "cohesive_energy_eV_per_atom": 5.38, "band_gap_eV": 2.17, "gap_is_direct": false, "least_direct_gap_eV": 2.28, "density_g_per_cm3": 4.05, "volume_Å3_per_atom": 32.12, "magnetic_order": "none", "formation_energy_with_spin_orbit_eV_per_atom": -1.497, "band_gap_with_spin_orbit_eV": 2.13, "least_direct_gap_with_spin_orbit_eV": 2.24, "dimensions_of_bonding": 3, "is_polar": false, "nearest_neighbours_Å": {"Ta–S": 2.23, "Ba–S": 3.13}, "neighbours": {"Ba": "6 S (2 at 3.13, 2 at 3.14 and 2 at 3.15 Å)", "Ta": "4 S (1 at 2.23, 2 at 2.25 and 1 at 2.35 Å) [TaS₄ tetrahedron]", "S1": "2 Ta at 2.35 Å (180° apart)", "S2": "1 Ta at 2.23 Å and 2 Ba at 3.15 Å", "S3": "1 Ta at 2.25 Å and 2 Ba at 3.13 and 3.14 Å"}, "lowest_mixture_of_other_formulas": [{"formula": "Ba5Ta4S15", "space_group": "C2/m", "share_of_atoms": 0.873, "formation_energy_eV_per_atom": -1.766, "structure_is_from": "our own calculations"}, {"formula": "TaS3", "space_group": "P2_1/m", "share_of_atoms": 0.073, "formation_energy_eV_per_atom": -0.964, "structure_is_from": "the Materials Project"}, {"formula": "TaS2", "space_group": "P6_3/mmc", "share_of_atoms": 0.054, "formation_energy_eV_per_atom": -1.209, "structure_is_from": "the Materials Project"}], "energy_above_that_mixture_meV_per_atom": 178}, "structure": {"cell": {"a": 9.926, "b": 11.473, "c": 6.302, "beta": 100}, "sites": [["Ba", "4g", 0, 0.2756, 0], ["Ta", "4i", 0.2277, 0, 0.4418], ["S", "2c", 0, 0, 0.5], ["S", "4i", 0.3703, 0, 0.7576], ["S", "8j", 0.2348, 0.3398, 0.7443]], "relaxed_in": "r²SCAN+rVV10", "before_relaxation": {"source": "a calculated one from the Alexandria database", "space_group": "C2/m", "cell": {"a": 9.956, "b": 12.294, "c": 6.405, "beta": 101.26}, "sites": [["Ba", "4g", 0, 0.2947, 0], ["Ta", "4i", 0.2204, 0, 0.4224], ["S", "2c", 0, 0, 0.5], ["S", "4i", 0.3745, 0, 0.7309], ["S", "8j", 0.2498, 0.3482, 0.7645]]}}, "notes_on_the_results": {"notes": ["Through its 6 S, Ba shares edges with 3 Ba, and corners with 6 Ta. Through its 4 S, Ta shares corners with 6 Ba and 1 Ta (Ta–S–Ta 180°).", "No moments survive from a start with parallel spins.", "The band gap is indirect, from the zone-boundary point k = (0, 0, 0.5) to the zone-boundary point k = (0, 1, 0.5). The least direct gap lies at the zone-boundary point k = (0, 1, 0.5). Here k is in the reciprocal axes of the conventional cell."], "on_the_method": {"known_error": "On compounds with a large volume per atom in our tests, it missed measured formation enthalpies by 0.06 eV per atom and volumes by 1.7% on average. Its competing phases and elements may have used any of our builds. Put on one zero, their energies agreed within 0.13 meV per atom in nine of ten, but about one magnetic run in fifty ended in another state."}}, "run_times": {"relaxation_and_ground_state": ["The learned potential PET-MAD, first guess at the structure, which DFT may not use (11 atoms): 14 s on 4 vCPUs (AMD EPYC).", "r²SCAN+rVV10 single point, 2 runs (11 atoms, 24 k-points): 7 s and 12 s (spin-polarised) on 4 vCPUs (AMD EPYC).", "r²SCAN+rVV10 single point (11 atoms, 120 k-points): 9 s on 16 vCPUs (AMD EPYC).", "r²SCAN+rVV10 relaxation (11 atoms, 24 k-points, 7 steps): 11 s on 16 vCPUs (AMD EPYC).", "r²SCAN+rVV10 single point with band energies (11 atoms, 24 k-points, bands at 92 k-points): 13 s on 16 vCPUs (AMD EPYC).", "r²SCAN+rVV10 single point with band energies (11 atoms, 24 k-points, bands at 21 k-points): 10 s on 4 vCPUs (AMD EPYC).", "r²SCAN+rVV10+SOC single point with band energies (11 atoms, 24 k-points, bands at 11 k-points): 9 s on 16 vCPUs (AMD EPYC).", "Together these used 14 vCPU-minutes."]}}